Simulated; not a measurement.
{"formula": "Ca3Y5S8", "space_group": "R-3m", "property": "Bader charges", "method": {"name": "r²SCAN, with Bader's analysis of the density", "program": "our DFT code", "known_error": "In our tests on over 100 crystals, our DFT code's and VASP's mean charges of an element differed by 0.01 e in the median, and by about 0.3 e at most, in perchlorates, where our DFT code's match a calculation with all the electrons."}, "notes": ["A Bader charge is not an oxidation state: in a salt it's usually smaller, and in an alloy it also counts how the atoms share the space.", "Our own script averages the atoms' charges, and gives any maximum of the density on a bond between two like atoms of a non-metal or metalloid to those atoms.", "Electrons between the atoms, as in an electride, count as an atom's unless the density has a maximum there."], "structure": {"cell": {"a": 7.866, "c": 19.38}, "sites": [["Ca", "9d", 0.5, 0, 0.5], ["Y", "3a", 0, 0, 0], ["Y", "3b", 0, 0, 0.5], ["Y", "9e", 0.5, 0, 0], ["S", "6c", 0, 0, 0.2515], ["S", "18h", 0.1661, 0.8339, 0.584]], "relaxed_in": "r²SCAN", "starting_structure": "a calculated one from the Alexandria database"}, "values": {"mean_charges_e": {"Ca": 1.43, "Y": 1.78, "S": -1.65}, "mean_basin_volumes_Å3": {"Ca": 12.9, "Y": 15.4, "S": 28.8}}, "ground_state": {"method": "r²SCAN", "program": "our DFT code", "energy_above_hull_meV_per_atom": 17, "magnetic_order": "none"}, "run_times": {"this_property": ["Our DFT code, r²SCAN single point with Bader charges (16 atoms, 320 k-points): 11 s on 16 vCPUs (AMD EPYC)."]}}